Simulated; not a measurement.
{"material": "amorphous Sn₀.₉Zr₀.₁O₂ on monolayer MoSe₂", "family": "amorphous insulators on monolayer channels", "design": {"channel": "MoSe2", "host": "Sn", "guest": "Zr", "share": 0.1, "nitrogen": 0}, "what": "one periodic stack of amorphous Sn₀.₉Zr₀.₁O₂ and monolayer MoSe₂, with two interfaces", "formula": "Mo12Sn39Zr4H8O90Se24", "method": "A stack is periodic, with one perfect trigonal prismatic sheet of 12 formula units between the two faces of a film of the insulator. The film was melted and quenched alone by the learned potential PET-MAD, with every mass set to 25 u, and four hydrogens on each face, which extra anions balance (two H₂O in an oxide). Restraints kept it within 21 Å, the anions apart, and each hydrogen on an anion near its face. That potential, with D3's dispersion, laid the sheet on the film and set the stack's height. Then r²SCAN+rVV10 relaxed its atoms for up to about eight steps at Γ, and r²SCAN at one other k-point lined up the sheet and the film's middle by the potentials at their atoms. The insulator's edges are medians over 6 cells of the glass alone, which PET-MAD quenched and r²SCAN relaxed. They are from PBE0 with 1/ε∞ of exact exchange, in one snapshot of PET-MAD's zero-point and 300 K vibrations. The sheet is cut from the 2H crystal, as r²SCAN+rVV10 relaxes that. Its edges are the free sheet's in HSE06, each moved as spin–orbit coupling moves r²SCAN's. The code is our DFT code, but for the crystal, the spin–orbit shifts and the glass's ε∞, which are VASP's.", "check_against_measurements": {"summary": "This method failed its check, against 20 barriers for holes by photoemission on MoS₂ and WS₂ of one or more layers. A change of insulator was 1.31 eV off (root mean square), where 0.5 was allowed and predicting no change gives 1.28. The values were 1.0 eV off, and the worst, one each of TiO₂ and ZnO, 2.5 eV. Three changes of channel on silica were 0.95 eV off, against 0.57. Six conduction edges by internal photoemission were from 0.4 eV too low to 1.4 eV too high. These figures are from before hydrogen was tethered to the anions in the melt. The channel's gap, which the barrier for electrons subtracts, is unchecked, as are the density, the permittivity and the bonds.", "properties": {}}, "caveats": ["The barriers rest on the dipoles of the film's faces, which the potential and the assumed amount of hydrogen set, and the standard errors leave that out. The potential feels no long-range field, and nothing keeps a film unpolarised. So a stack's barriers are for the film's middle, between faces whose own can differ by 2 eV. An insulator that is grown on a sheet may meet it quite differently, and its screening of the sheet's gap isn't included.", "A stack has a gap if r²SCAN gives it over 0.3 eV at its one k-point. The others are averaged in, and the mean is unsound if they are the majority.", "By our own rule, a cell is partly crystallised if its cations' strongest Bragg peak is over half a perfect crystal's. Glassy ones have 0.15 to 0.4 of it, and some lie between.", "The hybrid's gaps of these glasses can miss those of real films by about 2 eV either way. Silica's is 9.9 eV against a measured 8.9 (Afanas'ev and Stesmans, 2000).", "The quick quench leaves defects in some films, such as molecules of water, or silicon with under four anions."], "this_stack": {"electron_barrier_ev": -0.769, "hole_barrier_ev": 2.454, "r2scan_gap_at_one_k_point_ev": 0.854}, "mean_of_all_stacks": {"electron_barrier_ev": -1.547, "hole_barrier_ev": 3.233, "percent_with_a_gap": 62.5}, "partly_crystallised": false, "strongest_bragg_peak_of_the_cations": 0.266, "closest_pair_across_without_hydrogen": {"atoms": "Se–O", "angstrom": 2.82}, "hydrogens_on_no_anion": 0, "quench_ps": 15.0, "structure_from_learned_potential": {"lattice_angstrom": [[11.46, 0.0, 0.0], [-5.73, 9.924, 0.0], [0.0, 0.0, 25.917]], "sites_fractional": [["Mo", 0.166, 0.6997, 0.0635], ["Se", 0.8336, 0.3648, 0.9983], ["Se", 0.8318, 0.3655, 0.1265], ["Mo", 0.3331, 0.0328, 0.0627], ["Se", 0.9999, 0.6997, 0.9988], ["Se", 0.996, 0.7004, 0.1252], ["Mo", 0.1661, 0.1989, 0.0625], ["Se", 0.8315, 0.8651, 0.9977], ["Se", 0.8315, 0.8644, 0.1264], ["Mo", 0.3343, 0.533, 0.0627], ["Se", 0.9969, 0.1962, 0.0004], ["Se", 0.9988, 0.1977, 0.1268], ["Mo", 0.5007, 0.8656, 0.0624], ["Se", 0.1668, 0.5343, 0.0004], ["Se", 0.1669, 0.5314, 0.1266], ["Mo", 0.5008, 0.3659, 0.0622], ["Se", 0.1666, 0.0331, 0.9983], ["Se", 0.1657, 0.033, 0.1262], ["Mo", 0.6661, 0.6985, 0.062], ["Se", 0.3333, 0.3662, 0.9988], ["Se", 0.3337, 0.3653, 0.1263], ["Mo", 0.8299, 0.0298, 0.063], ["Se", 0.4995, 0.6984, 0.9981], ["Se", 0.5007, 0.6993, 0.1265], ["Mo", 0.6666, 0.1978, 0.0623], ["Se", 0.3322, 0.8652, 0.9994], ["Se", 0.335, 0.8669, 0.1262], ["Mo", 0.8318, 0.5314, 0.062], ["Se", 0.5002, 0.1984, 0.9984], ["Se", 0.5, 0.1991, 0.126], ["Mo", 0.9982, 0.8669, 0.062], ["Se", 0.6664, 0.532, 0.9979], ["Se", 0.6662, 0.532, 0.126], ["Mo", 0.9986, 0.3651, 0.0631], ["Se", 0.6658, 0.031, 0.9981], ["Se", 0.6648, 0.0318, 0.1269], ["O", 0.8474, 0.6071, 0.2945], ["O", 0.3791, 0.576, 0.3498], ["O", 0.713, 0.3192, 0.3328], ["O", 0.88, 0.7926, 0.3641], ["Sn", 0.1927, 0.1268, 0.6871], ["Sn", 0.1671, 0.4778, 0.3432], ["Sn", 0.0224, 0.829, 0.6289], ["O", 0.7938, 0.5306, 0.7768], ["O", 0.0804, 0.189, 0.4663], ["Sn", 0.7297, 0.5263, 0.5564], ["O", 0.6925, 0.8283, 0.6459], ["Sn", 0.4303, 0.0753, 0.7361], ["O", 0.1317, 0.3628, 0.9127], ["O", 0.7387, 0.6784, 0.5117], ["Sn", 0.7867, 0.5865, 0.7015], ["O", 0.2625, 0.32, 0.6472], ["Sn", 0.5355, 0.4062, 0.4279], ["Sn", 0.4706, 0.3876, 0.6351], ["O", 0.4774, 0.138, 0.2542], ["O", 0.2099, 0.5476, 0.6064], ["Sn", 0.6828, 0.9196, 0.3931], ["O", 0.7319, 0.5451, 0.4094], ["O", 0.8759, 0.3762, 0.415], ["Sn", 0.933, 0.6116, 0.8376], ["O", 0.0283, 0.195, 0.5861], ["O", 0.551, 0.2093, 0.7864], ["Sn", 0.4189, 0.6337, 0.4256], ["O", 0.4045, 0.0411, 0.3458], ["Sn", 0.3389, 0.9431, 0.2748], ["Sn", 0.7637, 0.7385, 0.2984], ["O", 0.0922, 0.4018, 0.7104], ["Sn", 0.0167, 0.0987, 0.4001], ["O", 0.5665, 0.9789, 0.8532], ["O", 0.1998, 0.8981, 0.2215], ["O", 0.437, 0.8986, 0.5947], ["O", 0.2013, 0.0073, 0.631], ["O", 0.1938, 0.6775, 0.707], ["O", 0.8395, 0.398, 0.8448], ["Sn", 0.9892, 0.3715, 0.8716], ["Sn", 0.4671, 0.6978, 0.2887], ["O", 0.9004, 0.0249, 0.786], ["O", 0.314, 0.732, 0.882], ["Sn", 0.8533, 0.5099, 0.3587], ["O", 0.0584, 0.2845, 0.362], ["O", 0.8079, 0.1938, 0.7752], ["O", 0.6649, 0.393, 0.6151], ["O", 0.987, 0.9731, 0.6664], ["O", 0.3659, 0.6247, 0.7918], ["O", 0.016, 0.6432, 0.3991], ["O", 0.4583, 0.2004, 0.4365], ["Sn", 0.5154, 0.2342, 0.3205], ["O", 0.4394, 0.8461, 0.2656], ["O", 0.1325, 0.041, 0.368], ["Sn", 0.593, 0.7287, 0.7112], ["O", 0.749, 0.1327, 0.2772], ["O", 0.1515, 0.6711, 0.5047], ["O", 0.5146, 0.0369, 0.4878], ["O", 0.4723, 0.8293, 0.4089], ["O", 0.5864, 0.1604, 0.5722], ["O", 0.0197, 0.8095, 0.8045], ["O", 0.3125, 0.0158, 0.5387], ["O", 0.2262, 0.0139, 0.742], ["O", 0.9791, 0.4418, 0.3227], ["O", 0.0924, 0.6342, 0.7947], ["O", 0.785, 0.3964, 0.6998], ["O", 0.5843, 0.6296, 0.2614], ["O", 0.8274, 0.9361, 0.5605], ["Sn", 0.4527, 0.003, 0.4167], ["O", 0.5655, 0.5509, 0.5832], ["O", 0.6563, 0.8392, 0.3193], ["Zr", 0.397, 0.0559, 0.6181], ["O", 0.5963, 0.8641, 0.7653], ["O", 0.6511, 0.0806, 0.3871], ["O", 0.0073, 0.8344, 0.4548], ["O", 0.8952, 0.5331, 0.5278], ["O", 0.4182, 0.6648, 0.6777], ["O", 0.7472, 0.8735, 0.8609], ["O", 0.7713, 0.1184, 0.4979], ["Sn", 0.1524, 0.8107, 0.7489], ["O", 0.7558, 0.7349, 0.746], ["Sn", 0.027, 0.754, 0.2553], ["O", 0.0466, 0.5686, 0.8947], ["O", 0.929, 0.1804, 0.6781], ["O", 0.0802, 0.375, 0.8063], ["Sn", 0.7419, 0.3307, 0.7737], ["O", 0.4129, 0.4703, 0.4519], ["Sn", 0.6121, 0.9973, 0.5452], ["Sn", 0.1888, 0.5467, 0.7597], ["Zr", 0.7312, 0.2597, 0.6353], ["Sn", 0.958, 0.197, 0.5167], ["O", 0.2485, 0.556, 0.2715], ["Sn", 0.0331, 0.5217, 0.4554], ["Sn", 0.0524, 0.5496, 0.5702], ["O", 0.0643, 0.6104, 0.229], ["O", 0.8566, 0.0682, 0.356], ["O", 0.3437, 0.8985, 0.7823], ["Sn", 0.0959, 0.8551, 0.3852], ["Sn", 0.8639, 0.0224, 0.6295], ["O", 0.4033, 0.2091, 0.6817], ["Sn", 0.1034, 0.354, 0.6371], ["O", 0.4099, 0.2419, 0.5807], ["Sn", 0.4797, 0.1928, 0.5154], ["O", 0.829, 0.658, 0.6234], ["O", 0.9913, 0.7377, 0.6996], ["O", 0.0379, 0.4032, 0.5125], ["O", 0.8269, 0.681, 0.8705], ["O", 0.9411, 0.3845, 0.6147], ["O", 0.1575, 0.8152, 0.3175], ["O", 0.6077, 0.3915, 0.4999], ["Sn", 0.7357, 0.0163, 0.8201], ["Sn", 0.8506, 0.8215, 0.8155], ["O", 0.4862, 0.3696, 0.3517], ["Sn", 0.434, 0.8113, 0.8184], ["Sn", 0.665, 0.7533, 0.5693], ["Zr", 0.8448, 0.2406, 0.3547], ["Sn", 0.9942, 0.2136, 0.7523], ["O", 0.3394, 0.9203, 0.6806], ["Sn", 0.8066, 0.7475, 0.4405], ["O", 0.2533, 0.9003, 0.4333], ["O", 0.9102, 0.8348, 0.2471], ["O", 0.0136, 0.8493, 0.5542], ["O", 0.7385, 0.0887, 0.6071], ["O", 0.5574, 0.8051, 0.5253], ["O", 0.858, 0.169, 0.8807], ["O", 0.1412, 0.7395, 0.604], ["O", 0.8405, 0.943, 0.4382], ["Zr", 0.152, 0.8528, 0.5116], ["Sn", 0.3155, 0.7445, 0.644], ["O", 0.5754, 0.1316, 0.678], ["O", 0.2054, 0.5542, 0.4165], ["O", 0.1635, 0.2147, 0.7459], ["O", 0.5835, 0.5316, 0.6915], ["O", 0.6231, 0.7205, 0.4145], ["H", 0.1139, 0.6495, 0.1976], ["H", 0.7172, 0.0369, 0.2806], ["H", 0.1874, 0.5804, 0.2531], ["H", 0.6761, 0.1401, 0.2611], ["H", 0.209, 0.3976, 0.8901], ["H", 0.896, 0.1275, 0.9022], ["H", 0.1465, 0.6312, 0.8908], ["H", 0.3495, 0.8024, 0.9077]]}, "structure_after_r2scan": {"lattice_angstrom": [[11.46, 0.0, 0.0], [-5.73, 9.924, 0.0], [0.0, 0.0, 25.917]], "sites_fractional": [["Mo", 0.1775, 0.7277, 0.066], ["Se", 0.8437, 0.3919, 0.0005], ["Se", 0.8426, 0.3927, 0.1292], ["Mo", 0.3435, 0.0601, 0.0654], ["Se", 0.0107, 0.7282, 0.0015], ["Se", 0.0074, 0.7271, 0.1284], ["Mo", 0.1771, 0.2267, 0.0656], ["Se", 0.8432, 0.8936, 0.0011], ["Se", 0.8425, 0.8924, 0.1302], ["Mo", 0.3452, 0.5599, 0.0655], ["Se", 0.007, 0.2227, 0.003], ["Se", 0.0098, 0.2262, 0.1301], ["Mo", 0.5105, 0.8926, 0.0653], ["Se", 0.1782, 0.5613, 0.0024], ["Se", 0.1785, 0.5589, 0.1286], ["Mo", 0.5109, 0.3935, 0.0652], ["Se", 0.1768, 0.0606, 0.0012], ["Se", 0.1776, 0.0611, 0.1297], ["Mo", 0.6776, 0.7262, 0.0654], ["Se", 0.3435, 0.393, 0.0012], ["Se", 0.3446, 0.393, 0.1297], ["Mo", 0.8413, 0.0578, 0.0665], ["Se", 0.5111, 0.7262, 0.0009], ["Se", 0.5113, 0.7265, 0.1298], ["Mo", 0.6766, 0.2261, 0.0651], ["Se", 0.3435, 0.893, 0.0014], ["Se", 0.3459, 0.8944, 0.1291], ["Mo", 0.8424, 0.5589, 0.0646], ["Se", 0.5101, 0.2264, 0.0009], ["Se", 0.5105, 0.2269, 0.1293], ["Mo", 0.0099, 0.8954, 0.0656], ["Se", 0.6767, 0.5599, 0.0005], ["Se", 0.6772, 0.5593, 0.1294], ["Mo", 0.0097, 0.3926, 0.0654], ["Se", 0.6766, 0.0587, 0.0013], ["Se", 0.6749, 0.0594, 0.13], ["O", 0.8416, 0.5985, 0.2942], ["O", 0.3779, 0.5717, 0.3495], ["O", 0.7103, 0.3108, 0.3321], ["O", 0.8772, 0.7845, 0.3639], ["Sn", 0.189, 0.1181, 0.6862], ["Sn", 0.1657, 0.4704, 0.3423], ["Sn", 0.0193, 0.8205, 0.6279], ["O", 0.7885, 0.5227, 0.776], ["O", 0.0763, 0.1855, 0.4648], ["Sn", 0.7265, 0.5178, 0.5562], ["O", 0.69, 0.8212, 0.6457], ["Sn", 0.4269, 0.0665, 0.7349], ["O", 0.1352, 0.3724, 0.9136], ["O", 0.7365, 0.6702, 0.5113], ["Sn", 0.783, 0.5793, 0.7008], ["O", 0.2588, 0.3108, 0.6459], ["Sn", 0.5351, 0.3979, 0.4274], ["Sn", 0.4671, 0.379, 0.6344], ["O", 0.4655, 0.1327, 0.252], ["O", 0.2076, 0.5389, 0.6052], ["Sn", 0.6799, 0.9118, 0.3931], ["O", 0.7308, 0.5372, 0.4094], ["O", 0.8724, 0.3678, 0.4151], ["Sn", 0.9272, 0.6037, 0.8373], ["O", 0.0248, 0.1879, 0.5851], ["O", 0.5475, 0.2032, 0.7843], ["Sn", 0.4166, 0.6257, 0.4252], ["O", 0.4055, 0.0354, 0.3443], ["Sn", 0.3339, 0.9368, 0.2731], ["Sn", 0.7599, 0.7291, 0.2982], ["O", 0.0913, 0.3956, 0.7095], ["Sn", 0.0141, 0.0919, 0.3992], ["O", 0.5656, 0.9759, 0.8509], ["O", 0.1954, 0.8924, 0.2202], ["O", 0.4331, 0.8893, 0.5933], ["O", 0.1984, 0.9987, 0.6299], ["O", 0.1937, 0.6728, 0.7069], ["O", 0.8369, 0.3905, 0.8435], ["Sn", 0.9884, 0.368, 0.8722], ["Sn", 0.4643, 0.6916, 0.2873], ["O", 0.8981, 0.0178, 0.7842], ["O", 0.3109, 0.7283, 0.8806], ["Sn", 0.8507, 0.5023, 0.3576], ["O", 0.0577, 0.2766, 0.3601], ["O", 0.8044, 0.1865, 0.7735], ["O", 0.6608, 0.3846, 0.6149], ["O", 0.9842, 0.9651, 0.6651], ["O", 0.3621, 0.6191, 0.7906], ["O", 0.0143, 0.6347, 0.3978], ["O", 0.4524, 0.1921, 0.4363], ["Sn", 0.5137, 0.2279, 0.318], ["O", 0.4361, 0.8407, 0.2672], ["O", 0.1309, 0.0339, 0.3692], ["Sn", 0.589, 0.7209, 0.7104], ["O", 0.7588, 0.1304, 0.2758], ["O", 0.1477, 0.6624, 0.5041], ["O", 0.5124, 0.0302, 0.4869], ["O", 0.4694, 0.8213, 0.4097], ["O", 0.5843, 0.153, 0.5713], ["O", 0.0162, 0.8037, 0.804], ["O", 0.3099, 0.0077, 0.5379], ["O", 0.2227, 0.0049, 0.7404], ["O", 0.9769, 0.434, 0.3234], ["O", 0.0854, 0.6253, 0.7934], ["O", 0.7839, 0.3901, 0.6989], ["O", 0.5805, 0.6217, 0.2612], ["O", 0.8272, 0.9265, 0.5604], ["Sn", 0.4504, 0.9963, 0.4157], ["O", 0.561, 0.5422, 0.5822], ["O", 0.6533, 0.8308, 0.3195], ["Zr", 0.3941, 0.0481, 0.617], ["O", 0.5931, 0.8563, 0.7639], ["O", 0.6482, 0.0725, 0.3867], ["O", 0.0049, 0.8243, 0.4541], ["O", 0.8913, 0.5236, 0.5278], ["O", 0.4164, 0.6569, 0.6752], ["O", 0.7419, 0.8649, 0.859], ["O", 0.7679, 0.1085, 0.497], ["Sn", 0.1474, 0.8023, 0.749], ["O", 0.7527, 0.7274, 0.7443], ["Sn", 0.0224, 0.7469, 0.2518], ["O", 0.0403, 0.5663, 0.8943], ["O", 0.927, 0.1729, 0.6775], ["O", 0.0745, 0.3684, 0.8056], ["Sn", 0.7391, 0.3236, 0.773], ["O", 0.4128, 0.4626, 0.4508], ["Sn", 0.6084, 0.9884, 0.5443], ["Sn", 0.184, 0.5393, 0.7596], ["Zr", 0.7291, 0.2521, 0.6349], ["Sn", 0.9545, 0.1906, 0.516], ["O", 0.2457, 0.5508, 0.2713], ["Sn", 0.0303, 0.514, 0.4544], ["Sn", 0.0497, 0.5413, 0.5694], ["O", 0.0554, 0.5967, 0.2329], ["O", 0.8534, 0.0618, 0.3565], ["O", 0.3405, 0.8912, 0.7812], ["Sn", 0.0921, 0.8463, 0.3839], ["Sn", 0.8607, 0.0146, 0.629], ["O", 0.3992, 0.2004, 0.6806], ["Sn", 0.1008, 0.3463, 0.6364], ["O", 0.4061, 0.2344, 0.5794], ["Sn", 0.4768, 0.1846, 0.515], ["O", 0.8246, 0.6511, 0.6225], ["O", 0.9881, 0.7288, 0.6986], ["O", 0.034, 0.3955, 0.5118], ["O", 0.8189, 0.6723, 0.8682], ["O", 0.9389, 0.3773, 0.6142], ["O", 0.1515, 0.81, 0.3155], ["O", 0.6053, 0.3829, 0.4996], ["Sn", 0.7351, 0.011, 0.8192], ["Sn", 0.8461, 0.8142, 0.8139], ["O", 0.4887, 0.3642, 0.351], ["Sn", 0.4324, 0.8058, 0.8177], ["Sn", 0.6637, 0.7451, 0.5693], ["Zr", 0.8428, 0.2342, 0.3541], ["Sn", 0.9919, 0.2076, 0.7519], ["O", 0.3403, 0.9143, 0.6788], ["Sn", 0.8044, 0.7402, 0.4403], ["O", 0.2512, 0.892, 0.4316], ["O", 0.9056, 0.8284, 0.2474], ["O", 0.0111, 0.8377, 0.553], ["O", 0.7349, 0.08, 0.6063], ["O", 0.556, 0.7967, 0.5251], ["O", 0.8613, 0.1641, 0.879], ["O", 0.1377, 0.7295, 0.6038], ["O", 0.8387, 0.9352, 0.4378], ["Zr", 0.1505, 0.8449, 0.5102], ["Sn", 0.3119, 0.7361, 0.6432], ["O", 0.5743, 0.1253, 0.6776], ["O", 0.2023, 0.544, 0.4162], ["O", 0.1603, 0.2069, 0.7447], ["O", 0.5795, 0.5228, 0.6906], ["O", 0.621, 0.7126, 0.4144], ["H", 0.0836, 0.6087, 0.1971], ["H", 0.7272, 0.0341, 0.2777], ["H", 0.1835, 0.5753, 0.2534], ["H", 0.6966, 0.1419, 0.254], ["H", 0.2193, 0.4387, 0.8979], ["H", 0.8928, 0.1227, 0.9038], ["H", 0.1397, 0.629, 0.8905], ["H", 0.3441, 0.7975, 0.9068]]}, "definitions": "The barrier for holes is the channel's valence edge less the insulator's, and that for electrons is the insulator's conduction edge less the channel's. By our own rule, the glass's valence edge passes over one filled level for every 20 anions, which in oxides usually puts it 0.2 to 0.7 eV under the highest, and with nitrogen can put it further. Its conduction edge passes over up to as many empty levels that are spread over fewer than ten atoms.", "run_times": ["r²SCAN and HSE06 on the channel in our DFT code, 2 runs (3 to 12 atoms): 10 to 58 s each on 16 vCPUs (AMD EPYC).", "melt, quench and vibrations of the glass with PET-MAD, 6 runs (111 atoms): 1,731 to 2,697 s each on 4 vCPUs (AMD EPYC).", "r²SCAN relaxation of the glass in our DFT code, 6 runs (111 atoms): 116 to 517 s each on 16 vCPUs (AMD EPYC, Intel Xeon).", "levels of the glass in our DFT code, once with HSE06 and twice with dielectric-dependent PBE0, 6 runs (111 atoms): 345 to 764 s each on 16 vCPUs (AMD EPYC, Intel Xeon).", "melt and quench of the film with PET-MAD, 16 runs (141 atoms): 1,997 to 3,163 s each on 4 vCPUs (AMD EPYC).", "relaxation of the sheet on the film with PET-MAD and D3, 16 runs (177 atoms): 268 to 805 s each on 4 vCPUs (AMD EPYC, Intel Xeon).", "r²SCAN+rVV10 relaxation of the stack in our DFT code, 16 runs (177 atoms): 80 to 367 s each on 16 vCPUs (AMD EPYC, Intel Xeon)."]}